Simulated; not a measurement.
{"formula": "CsZr2Br9", "space_group": "P2/c", "property": "electric field gradients and quadrupole couplings", "method": {"name": "r²SCAN+rVV10", "program": "dft", "known_error": "In our tests on 74 crystals, 83 quadrupole couplings of various elements lay typically 10% from the measured ones, and within 25% four times in five, though small ones can be far off."}, "notes": ["The gradients are for atoms at rest. Vzz is the tensor's principal value of largest size. A coupling is the size of eQVzz/h, for the isotope's tabulated quadrupole moment Q (Stone, IAEA, INDC(NDS)-0833, 2021). A site's number counts its element's sites in the structure's order.", "The remaining notes are on the crystal's structure and ground state.", "The gap of a halide in r²SCAN+rVV10 is typically 25 to 35% too narrow, by our tests."], "values": {"sites": {"Cs": {"Vzz_1e21_V_per_m2": 1.59, "asymmetry": 0.08, "isotope": "133Cs", "quadrupole_coupling_size_MHz": 0.132, "highest_NQR_line_MHz": 0.028}, "Zr": {"Vzz_1e21_V_per_m2": 1.62, "asymmetry": 0.51, "isotope": "91Zr", "quadrupole_coupling_size_MHz": 6.89, "highest_NQR_line_MHz": 1.98}, "Br1": {"Vzz_1e21_V_per_m2": -18.8, "asymmetry": 0.27, "Vzz_axis": "at 89° to its shortest bond (to Zr)", "isotope": "79Br", "quadrupole_coupling_size_MHz": 140, "highest_NQR_line_MHz": 70.9}, "Br2": {"Vzz_1e21_V_per_m2": 12.1, "asymmetry": 0.29, "Vzz_axis": "towards a neighbouring Zr", "isotope": "79Br", "quadrupole_coupling_size_MHz": 90.6, "highest_NQR_line_MHz": 45.9}, "Br3": {"Vzz_1e21_V_per_m2": 10.7, "asymmetry": 0.31, "Vzz_axis": "towards a neighbouring Zr", "isotope": "79Br", "quadrupole_coupling_size_MHz": 80.1, "highest_NQR_line_MHz": 40.6}, "Br4": {"Vzz_1e21_V_per_m2": 9.76, "asymmetry": 0.22, "Vzz_axis": "towards a neighbouring Zr", "isotope": "79Br", "quadrupole_coupling_size_MHz": 72.8, "highest_NQR_line_MHz": 36.7}, "Br5": {"Vzz_1e21_V_per_m2": -19.8, "asymmetry": 0.27, "Vzz_axis": "at 90° to its shortest bond (to Zr)", "isotope": "79Br", "quadrupole_coupling_size_MHz": 148, "highest_NQR_line_MHz": 74.7}}}, "structure": {"cell": {"a": 9.958, "b": 6.674, "c": 13.033, "beta": 112.6}, "sites": [["Cs", "2e", 0, 0.0903, 0.25], ["Zr", "4g", 0.3236, 0.2487, 0.6298], ["Br", "2f", 0.5, 0.4478, 0.25], ["Br", "4g", 0.1039, 0.4036, 0.6528], ["Br", "4g", 0.2026, 0.0836, 0.0527], ["Br", "4g", 0.2969, 0.4091, 0.4489], ["Br", "4g", 0.4097, 0.0906, 0.8437]], "relaxed_in": "r²SCAN+rVV10", "starting_structure": "a guess, made by putting other elements into another crystal's structure, and relaxing or resizing it with learned potentials"}, "ground_state": {"method": "r²SCAN+rVV10", "program": "dft", "energy_above_hull_meV_per_atom": 1, "magnetic_order": "none"}, "notes_on_the_results": {"notes": ["By Löwdin's projections, Br1's p orbital along the axis of Vzz holds 1.88 electrons, and the two across it 1.73 each on average; Br2's p orbital along the axis of Vzz holds 1.69 electrons, and the two across it 1.82 each on average; Br5's p orbital along the axis of Vzz holds 1.89 electrons, and the two across it 1.73 each on average. These counts move charge from anions to cations, so they compare only between sites with like neighbours, and to about 0.03 electron. In our tests an imbalance of under 0.2 electron followed the gradient poorly."]}, "run_times": {"this_property": ["r²SCAN+rVV10 single point with electric field gradients (24 atoms, 50 k-points): 31 s on 16 vCPUs (Intel Xeon).", "r²SCAN+rVV10 single point (24 atoms, 50 k-points): 34 s on 16 vCPUs (Intel Xeon).", "Together these used 17 vCPU-minutes."]}}